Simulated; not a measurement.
{"series": "on hydroxylated α-Al₂O₃(0001), with 15.3 bridging OH per nm²: MCl₄ binds at O–H and loses Cl as HCl", "what_changes": "the central atom M", "about": "These values are gathered from the members' own records, and the series may have further members that aren't given here. A pair of members is compared in the methods that have both. The methods disagree on it if two put it in opposite orders, each by more than any stated margin, and it's otherwise too close to tell if one is within that margin. Signs are counted likewise. A percentage is null where the mean size is within the margin. Agreement between methods doesn't show that they're right.", "quantities": [{"quantity": "the barrier from the lowest earlier minimum on the surface to the saddle, in eV", "methods_and_checks": ["Plane-wave PAW DFT on slabs in VASP 6.6.1, with no zero-point terms. A learned potential proposed the structures, r²SCAN+rVV10 converged them, and any other method is a single point on those. This sort of step missed our check against measurements. Against 4 measured apparent activation energies, of silanes with silica's OH and of water with Al–CH₃, with zero-point terms added, r²SCAN+rVV10 was off by 0.27 eV on average (31% of their mean size), and too low in 2. On the same structures the error was 0.26 eV (30%) in HSE06-D3(BJ), 0.28 eV (33%) in rev-vdW-DF2, 0.48 eV (56%) in RPBE. Of 5 differences over 0.3 eV between those cases, r²SCAN+rVV10 had the right sign in 3, and was off by 0.45 eV (55%) on average. One reference was measured in supercritical CO₂, and one is our slope through two measured rates. No barrier of a metal precursor, or on a nitride, was checked. As a rough test of energies, one molecule's ligand exchanges in r²SCAN+rVV10 released this share of a whole cycle's measured heat, which includes the film's condensation: 72% for Al₂O₃. These checks, and any counts of repeated searches, are from calculations in our DFT code, another code. On our DFT code's structures for 81 cases, VASP's barriers and energies differed from that code's by a mean 0.016 eV in r²SCAN+rVV10 (1.4% of their mean size), by 0.009 eV or less in HSE06-D3(BJ) and RPBE (under 1%), and by 0.031 eV in rev-vdW-DF2 (3%). In the 38 quickest of 64 cases that were repeated whole, r²SCAN+rVV10's values differed by a median 0.013 eV (1%). But three of those searches ended with another path or site, and had values up to fourfold, or 1.5 eV, apart. RPBE has no dispersion term, so can put a state that dispersion binds, as it does a large adsorbed molecule, far too high. The methods' agreement is therefore also counted without it."], "members": [{"member": "Ge", "note": "Its own record lists a doubt. Its largest rise ends at a product far above its lowest.", "r²SCAN+rVV10": 0.57, "HSE06-D3(BJ)": 0.58, "rev-vdW-DF2": 0.53, "RPBE": 1.07}, {"member": "Sn", "r²SCAN+rVV10": 0.7, "HSE06-D3(BJ)": 0.69, "rev-vdW-DF2": 0.69, "RPBE": 0.62}], "agreement": {"margin": 0.03, "all methods but RPBE": {"on_each_member's_sign": {"agree": 2, "disagree": 0}, "on_each_pair's_order": {"agree": 1, "disagree": 0}}, "all methods": {"on_each_member's_sign": {"agree": 2, "disagree": 0}, "on_each_pair's_order": {"agree": 0, "disagree": 1}}, "HSE06-D3(BJ) against r²SCAN+rVV10": {"on_each_member's_sign": {"agree": 2, "disagree": 0}, "on_each_pair's_order": {"agree": 1, "disagree": 0}, "mean_difference": 0.0, "mean_absolute_difference_as_percent_of_the_mean_size": 1.6, "mean_absolute_difference_in_changes_between_members_as_percent_of_their_mean_size": 15.4}, "rev-vdW-DF2 against r²SCAN+rVV10": {"on_each_member's_sign": {"agree": 2, "disagree": 0}, "on_each_pair's_order": {"agree": 1, "disagree": 0}, "mean_difference": -0.025, "mean_absolute_difference_as_percent_of_the_mean_size": 3.9, "mean_absolute_difference_in_changes_between_members_as_percent_of_their_mean_size": 23.1}, "RPBE against r²SCAN+rVV10": {"on_each_member's_sign": {"agree": 2, "disagree": 0}, "on_each_pair's_order": {"agree": 0, "disagree": 1}, "mean_difference": 0.21, "mean_absolute_difference_as_percent_of_the_mean_size": 45.7, "mean_absolute_difference_in_changes_between_members_as_percent_of_their_mean_size": 446.2}}}, {"quantity": "the largest rise on the whole way from the reactants to the products, any desorption included, in eV", "methods_and_checks": ["Plane-wave PAW DFT on slabs in VASP 6.6.1, with no zero-point terms. A learned potential proposed the structures, r²SCAN+rVV10 converged them, and any other method is a single point on those. This sort of step missed our check against measurements. Against 4 measured apparent activation energies, of silanes with silica's OH and of water with Al–CH₃, with zero-point terms added, r²SCAN+rVV10 was off by 0.27 eV on average (31% of their mean size), and too low in 2. On the same structures the error was 0.26 eV (30%) in HSE06-D3(BJ), 0.28 eV (33%) in rev-vdW-DF2, 0.48 eV (56%) in RPBE. Of 5 differences over 0.3 eV between those cases, r²SCAN+rVV10 had the right sign in 3, and was off by 0.45 eV (55%) on average. One reference was measured in supercritical CO₂, and one is our slope through two measured rates. No barrier of a metal precursor, or on a nitride, was checked. As a rough test of energies, one molecule's ligand exchanges in r²SCAN+rVV10 released this share of a whole cycle's measured heat, which includes the film's condensation: 72% for Al₂O₃. These checks, and any counts of repeated searches, are from calculations in our DFT code, another code. On our DFT code's structures for 81 cases, VASP's barriers and energies differed from that code's by a mean 0.016 eV in r²SCAN+rVV10 (1.4% of their mean size), by 0.009 eV or less in HSE06-D3(BJ) and RPBE (under 1%), and by 0.031 eV in rev-vdW-DF2 (3%). In the 38 quickest of 64 cases that were repeated whole, r²SCAN+rVV10's values differed by a median 0.013 eV (1%). But three of those searches ended with another path or site, and had values up to fourfold, or 1.5 eV, apart. RPBE has no dispersion term, so can put a state that dispersion binds, as it does a large adsorbed molecule, far too high. The methods' agreement is therefore also counted without it."], "members": [{"member": "Ge", "note": "Its own record lists a doubt. Its largest rise ends at a product far above its lowest.", "r²SCAN+rVV10": 0.6, "HSE06-D3(BJ)": 0.6, "rev-vdW-DF2": 0.61, "RPBE": 1.3}, {"member": "Sn", "r²SCAN+rVV10": 0.81, "HSE06-D3(BJ)": 0.74, "rev-vdW-DF2": 0.81, "RPBE": 1.11}], "agreement": {"margin": 0.03, "all methods but RPBE": {"on_each_member's_sign": {"agree": 2, "disagree": 0}, "on_each_pair's_order": {"agree": 1, "disagree": 0}}, "all methods": {"on_each_member's_sign": {"agree": 2, "disagree": 0}, "on_each_pair's_order": {"agree": 0, "disagree": 1}}, "HSE06-D3(BJ) against r²SCAN+rVV10": {"on_each_member's_sign": {"agree": 2, "disagree": 0}, "on_each_pair's_order": {"agree": 1, "disagree": 0}, "mean_difference": -0.035, "mean_absolute_difference_as_percent_of_the_mean_size": 5.0, "mean_absolute_difference_in_changes_between_members_as_percent_of_their_mean_size": 33.3}, "rev-vdW-DF2 against r²SCAN+rVV10": {"on_each_member's_sign": {"agree": 2, "disagree": 0}, "on_each_pair's_order": {"agree": 1, "disagree": 0}, "mean_difference": 0.005, "mean_absolute_difference_as_percent_of_the_mean_size": 0.7, "mean_absolute_difference_in_changes_between_members_as_percent_of_their_mean_size": 4.8}, "RPBE against r²SCAN+rVV10": {"on_each_member's_sign": {"agree": 2, "disagree": 0}, "on_each_pair's_order": {"agree": 0, "disagree": 1}, "mean_difference": 0.5, "mean_absolute_difference_as_percent_of_the_mean_size": 70.9, "mean_absolute_difference_in_changes_between_members_as_percent_of_their_mean_size": 190.5}}}, {"quantity": "the saddle's energy from the gas, in eV", "methods_and_checks": ["Plane-wave PAW DFT on slabs in VASP 6.6.1, with no zero-point terms. A learned potential proposed the structures, r²SCAN+rVV10 converged them, and any other method is a single point on those. This sort of step missed our check against measurements. Against 4 measured apparent activation energies, of silanes with silica's OH and of water with Al–CH₃, with zero-point terms added, r²SCAN+rVV10 was off by 0.27 eV on average (31% of their mean size), and too low in 2. On the same structures the error was 0.26 eV (30%) in HSE06-D3(BJ), 0.28 eV (33%) in rev-vdW-DF2, 0.48 eV (56%) in RPBE. Of 5 differences over 0.3 eV between those cases, r²SCAN+rVV10 had the right sign in 3, and was off by 0.45 eV (55%) on average. One reference was measured in supercritical CO₂, and one is our slope through two measured rates. No barrier of a metal precursor, or on a nitride, was checked. As a rough test of energies, one molecule's ligand exchanges in r²SCAN+rVV10 released this share of a whole cycle's measured heat, which includes the film's condensation: 72% for Al₂O₃. These checks, and any counts of repeated searches, are from calculations in our DFT code, another code. On our DFT code's structures for 81 cases, VASP's barriers and energies differed from that code's by a mean 0.016 eV in r²SCAN+rVV10 (1.4% of their mean size), by 0.009 eV or less in HSE06-D3(BJ) and RPBE (under 1%), and by 0.031 eV in rev-vdW-DF2 (3%). In the 38 quickest of 64 cases that were repeated whole, r²SCAN+rVV10's values differed by a median 0.013 eV (1%). But three of those searches ended with another path or site, and had values up to fourfold, or 1.5 eV, apart. RPBE has no dispersion term, so can put a state that dispersion binds, as it does a large adsorbed molecule, far too high. The methods' agreement is therefore also counted without it."], "members": [{"member": "Ge", "note": "Its own record lists a doubt. Its largest rise ends at a product far above its lowest.", "r²SCAN+rVV10": 0.07, "HSE06-D3(BJ)": -0.04, "rev-vdW-DF2": 0.08, "RPBE": 1.3}, {"member": "Sn", "r²SCAN+rVV10": -0.72, "HSE06-D3(BJ)": -0.81, "rev-vdW-DF2": -0.58, "RPBE": 1.11}], "agreement": {"margin": 0.03, "all methods but RPBE": {"on_each_member's_sign": {"agree": 1, "disagree": 1}, "on_each_pair's_order": {"agree": 1, "disagree": 0}}, "all methods": {"on_each_member's_sign": {"agree": 0, "disagree": 2}, "on_each_pair's_order": {"agree": 1, "disagree": 0}}, "HSE06-D3(BJ) against r²SCAN+rVV10": {"on_each_member's_sign": {"agree": 1, "disagree": 1}, "on_each_pair's_order": {"agree": 1, "disagree": 0}, "mean_difference": -0.1, "mean_absolute_difference_as_percent_of_the_mean_size": 25.3, "mean_absolute_difference_in_changes_between_members_as_percent_of_their_mean_size": 2.5}, "rev-vdW-DF2 against r²SCAN+rVV10": {"on_each_member's_sign": {"agree": 2, "disagree": 0}, "on_each_pair's_order": {"agree": 1, "disagree": 0}, "mean_difference": 0.075, "mean_absolute_difference_as_percent_of_the_mean_size": 19.0, "mean_absolute_difference_in_changes_between_members_as_percent_of_their_mean_size": 16.5}, "RPBE against r²SCAN+rVV10": {"on_each_member's_sign": {"agree": 1, "disagree": 1}, "on_each_pair's_order": {"agree": 1, "disagree": 0}, "mean_difference": 1.53, "mean_absolute_difference_as_percent_of_the_mean_size": 387.3, "mean_absolute_difference_in_changes_between_members_as_percent_of_their_mean_size": 75.9}}}, {"quantity": "the adsorption energy, in eV", "methods_and_checks": ["Plane-wave PAW DFT on slabs in VASP 6.6.1, with no zero-point terms. A learned potential proposed the structures, r²SCAN+rVV10 converged them, and any other method is a single point on those. This sort of step missed our check against measurements. Against 4 measured apparent activation energies, of silanes with silica's OH and of water with Al–CH₃, with zero-point terms added, r²SCAN+rVV10 was off by 0.27 eV on average (31% of their mean size), and too low in 2. On the same structures the error was 0.26 eV (30%) in HSE06-D3(BJ), 0.28 eV (33%) in rev-vdW-DF2, 0.48 eV (56%) in RPBE. Of 5 differences over 0.3 eV between those cases, r²SCAN+rVV10 had the right sign in 3, and was off by 0.45 eV (55%) on average. One reference was measured in supercritical CO₂, and one is our slope through two measured rates. No barrier of a metal precursor, or on a nitride, was checked. As a rough test of energies, one molecule's ligand exchanges in r²SCAN+rVV10 released this share of a whole cycle's measured heat, which includes the film's condensation: 72% for Al₂O₃. These checks, and any counts of repeated searches, are from calculations in our DFT code, another code. On our DFT code's structures for 81 cases, VASP's barriers and energies differed from that code's by a mean 0.016 eV in r²SCAN+rVV10 (1.4% of their mean size), by 0.009 eV or less in HSE06-D3(BJ) and RPBE (under 1%), and by 0.031 eV in rev-vdW-DF2 (3%). In the 38 quickest of 64 cases that were repeated whole, r²SCAN+rVV10's values differed by a median 0.013 eV (1%). But three of those searches ended with another path or site, and had values up to fourfold, or 1.5 eV, apart. RPBE has no dispersion term, so can put a state that dispersion binds, as it does a large adsorbed molecule, far too high. The methods' agreement is therefore also counted without it."], "members": [{"member": "Ge", "note": "Its own record lists a doubt. Its largest rise ends at a product far above its lowest.", "r²SCAN+rVV10": -0.5, "HSE06-D3(BJ)": -0.62, "rev-vdW-DF2": -0.45, "RPBE": 0.24}, {"member": "Sn", "r²SCAN+rVV10": -1.42, "HSE06-D3(BJ)": -1.5, "rev-vdW-DF2": -1.27, "RPBE": 0.49}], "agreement": {"margin": 0.03, "all methods but RPBE": {"on_each_member's_sign": {"agree": 2, "disagree": 0}, "on_each_pair's_order": {"agree": 1, "disagree": 0}}, "all methods": {"on_each_member's_sign": {"agree": 0, "disagree": 2}, "on_each_pair's_order": {"agree": 0, "disagree": 1}}, "HSE06-D3(BJ) against r²SCAN+rVV10": {"on_each_member's_sign": {"agree": 2, "disagree": 0}, "on_each_pair's_order": {"agree": 1, "disagree": 0}, "mean_difference": -0.1, "mean_absolute_difference_as_percent_of_the_mean_size": 10.4, "mean_absolute_difference_in_changes_between_members_as_percent_of_their_mean_size": 4.3}, "rev-vdW-DF2 against r²SCAN+rVV10": {"on_each_member's_sign": {"agree": 2, "disagree": 0}, "on_each_pair's_order": {"agree": 1, "disagree": 0}, "mean_difference": 0.1, "mean_absolute_difference_as_percent_of_the_mean_size": 10.4, "mean_absolute_difference_in_changes_between_members_as_percent_of_their_mean_size": 10.9}, "RPBE against r²SCAN+rVV10": {"on_each_member's_sign": {"agree": 0, "disagree": 2}, "on_each_pair's_order": {"agree": 0, "disagree": 1}, "mean_difference": 1.32, "mean_absolute_difference_as_percent_of_the_mean_size": 138.0, "mean_absolute_difference_in_changes_between_members_as_percent_of_their_mean_size": 127.2}}}, {"quantity": "the reaction energy, in eV", "methods_and_checks": ["Plane-wave PAW DFT on slabs in VASP 6.6.1, with no zero-point terms. A learned potential proposed the structures, r²SCAN+rVV10 converged them, and any other method is a single point on those. This sort of step missed our check against measurements. Against 4 measured apparent activation energies, of silanes with silica's OH and of water with Al–CH₃, with zero-point terms added, r²SCAN+rVV10 was off by 0.27 eV on average (31% of their mean size), and too low in 2. On the same structures the error was 0.26 eV (30%) in HSE06-D3(BJ), 0.28 eV (33%) in rev-vdW-DF2, 0.48 eV (56%) in RPBE. Of 5 differences over 0.3 eV between those cases, r²SCAN+rVV10 had the right sign in 3, and was off by 0.45 eV (55%) on average. One reference was measured in supercritical CO₂, and one is our slope through two measured rates. No barrier of a metal precursor, or on a nitride, was checked. As a rough test of energies, one molecule's ligand exchanges in r²SCAN+rVV10 released this share of a whole cycle's measured heat, which includes the film's condensation: 72% for Al₂O₃. These checks, and any counts of repeated searches, are from calculations in our DFT code, another code. On our DFT code's structures for 81 cases, VASP's barriers and energies differed from that code's by a mean 0.016 eV in r²SCAN+rVV10 (1.4% of their mean size), by 0.009 eV or less in HSE06-D3(BJ) and RPBE (under 1%), and by 0.031 eV in rev-vdW-DF2 (3%). In the 38 quickest of 64 cases that were repeated whole, r²SCAN+rVV10's values differed by a median 0.013 eV (1%). But three of those searches ended with another path or site, and had values up to fourfold, or 1.5 eV, apart. RPBE has no dispersion term, so can put a state that dispersion binds, as it does a large adsorbed molecule, far too high. The methods' agreement is therefore also counted without it."], "members": [{"member": "Ge", "note": "Its own record lists a doubt. Its largest rise ends at a product far above its lowest.", "r²SCAN+rVV10": -0.41, "HSE06-D3(BJ)": -0.53, "rev-vdW-DF2": -0.35, "RPBE": 0.74}, {"member": "Sn", "r²SCAN+rVV10": -1.09, "HSE06-D3(BJ)": -1.22, "rev-vdW-DF2": -0.95, "RPBE": 0.13}], "agreement": {"margin": 0.03, "all methods but RPBE": {"on_each_member's_sign": {"agree": 2, "disagree": 0}, "on_each_pair's_order": {"agree": 1, "disagree": 0}}, "all methods": {"on_each_member's_sign": {"agree": 0, "disagree": 2}, "on_each_pair's_order": {"agree": 1, "disagree": 0}}, "HSE06-D3(BJ) against r²SCAN+rVV10": {"on_each_member's_sign": {"agree": 2, "disagree": 0}, "on_each_pair's_order": {"agree": 1, "disagree": 0}, "mean_difference": -0.125, "mean_absolute_difference_as_percent_of_the_mean_size": 16.7, "mean_absolute_difference_in_changes_between_members_as_percent_of_their_mean_size": 1.5}, "rev-vdW-DF2 against r²SCAN+rVV10": {"on_each_member's_sign": {"agree": 2, "disagree": 0}, "on_each_pair's_order": {"agree": 1, "disagree": 0}, "mean_difference": 0.1, "mean_absolute_difference_as_percent_of_the_mean_size": 13.3, "mean_absolute_difference_in_changes_between_members_as_percent_of_their_mean_size": 11.8}, "RPBE against r²SCAN+rVV10": {"on_each_member's_sign": {"agree": 0, "disagree": 2}, "on_each_pair's_order": {"agree": 1, "disagree": 0}, "mean_difference": 1.19, "mean_absolute_difference_as_percent_of_the_mean_size": 158.0, "mean_absolute_difference_in_changes_between_members_as_percent_of_their_mean_size": 10.3}}}]}